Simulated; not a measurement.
{"formula": "TiPdAs", "space_group": "P-62m", "property": "magnetic ground state among collinear orders", "method": {"name": "r²SCAN", "program": "dft", "known_error": "On metals with no moment on V to Ni or in an f shell in our tests, it told rightly whether a magnet has a net moment or is an antiferromagnet in 4 of 7, gave moments to 7 of 18 that have no magnetic order, and made weak magnets' moments several times too large. Its competing phases and elements may have used any of our builds. Put on one zero, their energies agreed within 0.13 meV per atom in nine of ten, but about one magnetic run in fifty ended in another state."}, "notes": ["The moments are spins alone, and a site's is that within a sphere whose radius is about 0.4 of its atom's shortest bond.", "r²SCAN can give a metal moments that are too large, or that the real one lacks, and can choose the wrong order."], "caution": "Some of these results are doubtful; see the notes after them.", "values": {"magnetic_order": "antiferromagnetic", "kind_of_order_is_decided_in_this_method": true, "net_moment_μB_per_formula_unit": 0.0, "site_moments_μB": {"Ti": [0.79, -0.79]}, "list_of_orders": [{"order": "the ground state's order (spins opposed in none of the Ti–Ti pairs at 3.45 Å, all at 3.82 Å and none at 4.60 Å)", "energy_meV_per_magnetic_atom": -26}, {"order": "parallel spins", "energy_meV_per_magnetic_atom": 0}, {"order": "spins opposed in 1/3 of the Ti–Ti pairs at 3.45 Å, all at 3.82 Å and 2/3 at 4.60 Å", "energy_meV_per_magnetic_atom": 2.8}, {"order": "spins opposed in 2/3 of the Ti–Ti pairs at 3.45 Å, all at 3.82 Å and 2/3 at 4.60 Å", "energy_meV_per_magnetic_atom": 2.8}]}, "structure": {"cell": {"a": 6.536, "c": 3.847}, "sites": [["Ti", "3f", 0.4109, 0, 0], ["Pd", "3g", 0.7404, 0, 0.5], ["As", "1a", 0, 0, 0], ["As", "2d", "1/3", "2/3", 0.5]], "relaxed_in": "r²SCAN", "starting_structure": "a calculated one from the Materials Project"}, "ground_state": {"method": "r²SCAN", "program": "dft", "energy_above_hull_meV_per_atom": 36}, "notes_on_the_results": {"notes": ["By their coarse meshes of k-points, the list's energies can be several meV off.", "Spins are parallel out to 3.42 Å, and opposed in all of the Ti–Ti pairs at 3.85 Å and in none at 4.65 Å. The spins form alternating (001) layers, 3.8 Å apart.", "This is the lowest state found from ten collinear starts. The list's distances and energies, per Ti, are from rougher runs with fewer k-points, on the structure relaxed from parallel spins. With the two compared states relaxed and with the full k-points, this state lies 33 meV per Ti below parallel spins. The list leaves out further states, from +11.3 up.", "The ground state's bands, in r²SCAN, touch or overlap only slightly, and that functional can close a real gap."]}}